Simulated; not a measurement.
{"formula": "Zr6N", "space_group": "P-31m", "property": "shifts of the vibrations at Γ with pressure", "method": {"name": "harmonic modes at Γ, from force constants by perturbation theory in r²SCAN, in cells with 2% less and more volume, with the shape and atoms relaxed", "program": "The DFT code, with our own scripts for the modes and their slopes", "known_error": "In our only test on a metal, Sb, the slope was nearly twice the measured one, while in 14 insulators without moments, half of 62 measured slopes, all under 10 cm⁻¹ per GPa, were met within 0.4."}, "notes": ["A Grüneisen parameter is −d ln ν/d ln V, and a slope is that times the frequency over the bulk modulus, both at zero pressure and 0 K.", "In our tests, two codes' Grüneisen parameters differed by up to 0.15 for lines above 170 cm⁻¹, and mostly by up to 0.4 for those from 90 to 150, and none under 90 was compared. For a line near 90 cm⁻¹ that pressure softens fast, they were −5.9 and −4.4.", "In our tests on 20 non-magnetic metals in r²SCAN, 1.5 times the k-points along each axis changed the highest line's Grüneisen parameter by 3% or less in 18, and by 10 and 14% in the other two.", "The k-points can move a metal's low modes far: in our tests a denser mesh raised one by half in one metal, and made a large imaginary one real in another."], "caution": "Some of these results are doubtful; see the notes after them.", "values": {"highest_mode_slope_cm-1_per_GPa": 4.8, "highest_mode_gruneisen_parameter": 1.11, "least_gruneisen_parameter_of_modes_from_50_cm-1": 0.3, "modes": [{"frequency_cm-1": 111, "symmetry": "Eg", "allowed_in": "Raman", "gruneisen_parameter": 0.3, "slope_cm-1_per_GPa": 0.3, "kinetic_energy_and_motion": "Zr 100%; turns Zr₆N groups"}, {"frequency_cm-1": 139, "symmetry": "Eu", "allowed_in": "infrared", "gruneisen_parameter": 0.5, "slope_cm-1_per_GPa": 0.7, "kinetic_energy_and_motion": "Zr 97%; bends Zr₆N groups"}, {"frequency_cm-1": 139, "symmetry": "Eg", "allowed_in": "Raman", "gruneisen_parameter": 0.9, "slope_cm-1_per_GPa": 1.1, "kinetic_energy_and_motion": "Zr 100%; bends Zr₆N groups"}, {"frequency_cm-1": 161, "symmetry": "A2g", "allowed_in": "neither Raman nor infrared", "gruneisen_parameter": 1.3, "slope_cm-1_per_GPa": 1.9, "kinetic_energy_and_motion": "Zr 100%; turns Zr₆N groups"}, {"frequency_cm-1": 162, "symmetry": "Eu", "allowed_in": "infrared", "gruneisen_parameter": 1.2, "slope_cm-1_per_GPa": 1.8, "kinetic_energy_and_motion": "Zr 99%; bends Zr₆N groups"}, {"frequency_cm-1": 164, "symmetry": "A1g", "allowed_in": "Raman", "gruneisen_parameter": 2.0, "slope_cm-1_per_GPa": 3.0, "kinetic_energy_and_motion": "Zr 100%; bends Zr₆N groups"}, {"frequency_cm-1": 168, "symmetry": "Eg", "allowed_in": "Raman", "gruneisen_parameter": 1.9, "slope_cm-1_per_GPa": 2.9, "kinetic_energy_and_motion": "Zr 100%; stretches Zr–N antisymmetrically"}, {"frequency_cm-1": 189, "symmetry": "A1u", "allowed_in": "neither Raman nor infrared", "gruneisen_parameter": 1.76, "slope_cm-1_per_GPa": 3.0, "kinetic_energy_and_motion": "Zr 100%; bends Zr₆N groups"}, {"frequency_cm-1": 203, "symmetry": "A2u", "allowed_in": "infrared", "gruneisen_parameter": 0.63, "slope_cm-1_per_GPa": 1.1, "kinetic_energy_and_motion": "Zr 98%; bends Zr₆N groups"}, {"frequency_cm-1": 253, "symmetry": "A1g", "allowed_in": "Raman", "gruneisen_parameter": 1.15, "slope_cm-1_per_GPa": 2.6, "kinetic_energy_and_motion": "Zr 100%; stretches Zr–N symmetrically"}, {"frequency_cm-1": 450, "symmetry": "A2u", "allowed_in": "infrared", "gruneisen_parameter": 1.06, "slope_cm-1_per_GPa": 4.3, "kinetic_energy_and_motion": "N 95%; stretches Zr–N antisymmetrically"}, {"frequency_cm-1": 484, "symmetry": "Eu", "allowed_in": "infrared", "gruneisen_parameter": 1.11, "slope_cm-1_per_GPa": 4.8, "kinetic_energy_and_motion": "N 93%; stretches Zr–N antisymmetrically"}], "bulk_modulus_GPa": 112, "percent_change_of_axes_for_1_percent_of_volume": {"a": 0.33, "c": 0.34}}, "structure": {"cell": {"a": 5.686, "c": 5.177}, "sites": [["Zr", "6k", 0.3255, 0, 0.2494], ["N", "1a", 0, 0, 0]], "relaxed_in": "r²SCAN", "starting_structure": "a calculated one, made by putting other elements into a structure from the Materials Project or the Crystallography Open Database and relaxing it with the learned potential PET-OMat"}, "ground_state": {"method": "r²SCAN", "program": "dft", "energy_above_hull_meV_per_atom": 18, "magnetic_order": "none"}, "notes_on_the_results": {"notes": ["If it's really a metal, free electrons largely hide the infrared lines.", "A separate calculation of its harmonic spectrum, by frozen waves, found no imaginary mode at its own wavevectors."]}, "run_times": {"this_property": ["r²SCAN relaxation in a fixed cell, 7 runs (7 atoms, 768 k-points): from 5 s (1 step) to 13 s (4 steps) on 16 vCPUs, summing to 57 s.", "r²SCAN DFPT Γ-point phonons with their ground state, 3 runs (7 atoms, 768 k-points): 8.0 to 10 min each on 16 vCPUs (Intel Xeon), summing to 28 min.", "Together these used 7.6 vCPU-hours."]}}